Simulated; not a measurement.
{"formula": "CaYbInS4", "space_group": "Pnma", "property": "lattice thermal conductivity", "of": {"temperature_K": 600}, "method": {"name": "the phonons' Boltzmann equation with three-phonon, four-phonon and isotope scattering but none by spins, and wave-like tunnelling between branches, on forces from r²SCAN+rVV10", "program": "The DFT code, phono3py 4.13 and FourPhonon 1.3, with our own scripts for the force constants", "known_error": "In our test of r²SCAN near 300 K on 44 crystals that are bonded in three dimensions, it lay typically 13% above single crystals' measured values and 50% above polycrystals', and one in ten was off by a factor of 2. None of those was a metal or a magnet, or held hydrogen."}, "notes": ["The crystal is taken as perfectly ordered, and any mixing of its elements on one kind of site, as in a solid solution, would usually lower the conductivity, and greatly if their masses differ widely.", "The conductivity is a mean over directions, for the perfect lattice as it is at 0 K, whether or not that survives to this temperature.", "The force constants were fitted to the forces in 50 randomly displaced supercells, without the long-range forces of Born charges, for which the crystal's gap in r²SCAN+rVV10 is too narrow.", "The forces are those of the antiferromagnetic state that was calculated, at 0 K. Heat that the spins carry is left out, and so is their scattering of phonons. That scattering would lower the lattice's part, above all where the spins are disordered. In our test at 300 K, MnF₂, MnO and MnTe, and NiO and Fe₂O₃ with a U, came out at 0.7 to 1.4 times their measured conductivities, but Cr₂O₃ at 3.4 times.", "The strongest bonds set the cubic forces' share, which says little of a loosely held atom.", "The carriers' medians are weighted by the heat that each mode carries, and that of the free path needn't be the product of the other two. These medians follow whichever modes still carry the heat, so more scattering can raise them.", "Branches are counted from the lowest at each wavevector.", "The phonons' mesh has 189 wavevectors, and a listed mode's share of the heat is that of all its equivalent wavevectors together. The modes nearest Γ also stand for the longer waves that the mesh misses, so their shares, and those of the lowest frequencies, depend on the mesh. The four-phonon rates are sampled at random, so the lifetime and share of a mode that is scattered mostly that way can be far off.", "Tunnelling between branches is in the conductivity, and is left out of the shares of the heat and of the medians.", "An element's sites are numbered in the order in which the structure lists them.", "The heat capacity and the diffusivity too are the vibrations' alone.", "Wavevectors q are in the reciprocal axes of the conventional cell.", "The values leave out spin–orbit coupling.", "The remaining notes are on the crystal's structure and ground state.", "r²SCAN binds trivalent Yb too weakly, by about 0.6 eV for each Yb atom beyond its usual error, and divalent YbCl₂ by 0.4, in our tests against measurement. It also puts Yb's filled 4f levels too high, which narrows the gap of a compound of divalent Yb or closes it.", "Beside the open 4f shell of trivalent Ce, Eu or Yb, the gap in r²SCAN+rVV10 usually opens at the 4f levels, and was 4 to 8 times too narrow in our tests on five oxides.", "r²SCAN+rVV10 can choose the wrong magnetic order, or give one to a crystal that really has none."], "caution": "Some of these results are doubtful; see the notes after them.", "structure": {"cell": {"a": 13.575, "b": 7.969, "c": 6.566}, "sites": [["Ca", "4c", 0.2307, 0.25, 0.4922], ["Yb", "4a", 0, 0, 0], ["In", "4c", 0.4076, 0.25, 0.9154], ["S", "4c", 0.0714, 0.25, 0.7621], ["S", "4c", 0.414, 0.25, 0.2834], ["S", "8d", 0.1641, 0.5083, 0.2344]], "relaxed_in": "r²SCAN+rVV10", "starting_structure": "a calculated one from the Materials Project"}, "values": {"conductivity_W_per_m_K": 1.7, "conductivity_by_axis_W_per_m_K": {"a": 1.2, "b": 2.0, "c": 1.9}, "isotopically_pure_conductivity_W_per_m_K": 1.7, "conductivity_in_100_nm_grains_W_per_m_K": 1.2, "conductivity_by_axis_within_one_100_nm_grain_W_per_m_K": {"a": 0.83, "b": 1.5, "c": 1.3}, "frequency_below_which_heat_is_carried_in_100_nm_grains_cm-1": {"50%": 38, "90%": 130}, "percent_of_heat_by_the_lowest_three_branches_in_100_nm_grains": 52, "lattice_thermal_diffusivity_mm2_per_s": 1.1, "isochoric_heat_capacity_MJ_per_m3_K": 1.6, "heat_carriers": {"median_free_path_nm": 36, "median_speed_km_per_s": 1.9, "median_lifetime_ps": 15, "percent_of_heat_capacity_that_carries_half_the_heat": 0.58}, "frequency_below_which_heat_is_carried_cm-1": {"50%": 32, "90%": 116}, "percent_of_heat_by_frequency_cm-1": {"0 to 20": 20, "20 to 40": 49, "40 to 60": 10, "60 to 80": 5, "80 to 100": 3, "100 to 120": 4, "120 to 140": 4, "140 to 160": 2, "over 160": 3}, "percent_of_heat_by_branch": {"1": 23, "2": 26, "3": 14, "4": 6, "5": 7, "6": 1, "7 to 84": 24}, "modes_that_carry_the_most_heat": [{"branch": 3, "at": "q = (0, 0, 1/9)", "equivalent_wavevectors": 2, "frequency_cm-1": 28, "speed_km_per_s": 4.8, "lifetime_ps": 32, "percent_of_heat": 4.4}, {"branch": 2, "at": "q = (0, 1/7, 1/9)", "equivalent_wavevectors": 4, "frequency_cm-1": 19, "speed_km_per_s": 2.3, "lifetime_ps": 70, "percent_of_heat": 4.2}, {"branch": 3, "at": "q = (0, 1/7, 0)", "equivalent_wavevectors": 2, "frequency_cm-1": 24, "speed_km_per_s": 3.9, "lifetime_ps": 35, "percent_of_heat": 3.5}, {"branch": 2, "at": "q = (1/3, 1/7, 1/9)", "equivalent_wavevectors": 8, "frequency_cm-1": 25, "speed_km_per_s": 2.0, "lifetime_ps": 34, "percent_of_heat": 3.4}, {"branch": 2, "at": "q = (1/3, 0, 1/9)", "equivalent_wavevectors": 4, "frequency_cm-1": 20, "speed_km_per_s": 2.0, "lifetime_ps": 56, "percent_of_heat": 3.4}, {"branch": 1, "at": "q = (0, 1/7, 0)", "equivalent_wavevectors": 2, "frequency_cm-1": 11, "speed_km_per_s": 1.9, "lifetime_ps": 130, "percent_of_heat": 2.8}, {"branch": 1, "at": "q = (1/3, 1/7, 1/9)", "equivalent_wavevectors": 8, "frequency_cm-1": 21, "speed_km_per_s": 1.9, "lifetime_ps": 26, "percent_of_heat": 2.3}, {"branch": 5, "at": "q = (1/3, 0, 1/9)", "equivalent_wavevectors": 4, "frequency_cm-1": 39, "speed_km_per_s": 3.5, "lifetime_ps": 12, "percent_of_heat": 2.2}], "heat_capacity_weighted_anharmonic_linewidth_percent_of_frequency": 3.7, "cubic_forces_at_classical_thermal_displacements_percent_of_harmonic": 30, "four_phonon_percent_of_heat_carrying_phonons_scattering": 16, "tunnelling_percent_of_conductivity": 10}, "ground_state": {"method": "r²SCAN+rVV10", "program": "dft", "energy_above_hull_meV_per_atom": 46, "magnetic_order": "antiferromagnetic"}, "notes_on_the_results": {"notes": ["The conductivity would be 18% higher without four-phonon scattering, and unchanged in the relaxation-time approximation.", "Our own correction for the longest sound waves, which phono3py's mesh samples poorly, gives 15% of the conductivity.", "The grains' walls are taken to scatter every phonon. The conductivity in grains includes 0.18 W/(m K) of tunnelling, which was calculated again with the walls' scattering added to the modes' widths. The values by axis within one grain include tunnelling.", "Tunnelling isn't calculated again for the mean values without four-phonon scattering and with one isotope of each element, but is held at 0.18 W/(m K).", "By the fitted force constants, the lowest optical mode at Γ is 32 cm⁻¹, moving the atoms mostly along b, with 57% of its kinetic energy on Yb, 23% on S (12% on S1) and 19% on In; and the lowest mode of the waves that double the cell, at q = (1/2, 0, 0), is 22 cm⁻¹, moving the atoms mostly along b, with 42% of its kinetic energy on Yb, 27% on S (12% on S3) and 25% on In. Under 40 cm⁻¹ the fit can be off by tens of cm⁻¹, and can hide a weak instability. A mode can be low because its atoms are heavy, so these shares needn't show which atom is held most loosely.", "The fitted force constants give no imaginary phonon.", "Its stability wasn't tested further by a spectrum from frozen waves.", "The remaining notes are on the crystal's structure and ground state.", "The ground state's band edges weren't searched for again with spin–orbit coupling, so its gap with that may be too wide."]}, "run_times": {"this_property": ["Drawing of randomly displaced supercells: 2 s on 4 vCPUs (AMD EPYC).", "r²SCAN+rVV10 single point, 54 runs (spin-polarised): from 2.2 min (112 atoms, 6 k-points) to 26 min (140 atoms, 18 k-points) on 16 vCPUs, summing to 7.7 h.", "phono3py and FourPhonon, phonon Boltzmann transport with three-phonon scattering and randomly sampled four-phonon processes, after a fit of force constants to given forces (28 atoms, 189 three-phonon q-points): 5.1 min on 16 vCPUs (AMD EPYC).", "Together these used 124 vCPU-hours."]}}